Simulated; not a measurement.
{"formula": "BaCu2GeSeS3", "space_group": "P1", "property": "dielectric response", "method": {"name": "r²SCAN perturbation theory, at 0 K", "program": "dft", "known_error": "In our tests against measurements, in r²SCAN, electronic permittivities over 5, in transition metals' compounds, were typically 16% too high (12 crystals)."}, "notes": ["In our tests on crystals that have gaps under 1.5 eV and no Pb or Bi, the electronic permittivity was up to 40% off.", "Our six compounds of Cu had electronic permittivities 15 to 38% too high.", "The indices and the reflectance, at normal incidence, hold well below the gap and above the vibrations, and the polarisability is by Clausius and Mossotti's relation. A single permittivity is a mean over directions, and the single index and the reflectance follow from the mean electronic permittivity. The principal indices are listed lowest first, and the birefringence is their spread.", "Tensors have x along a and y in the plane of a and b, and a Born tensor is that of the atom at its site's listed position, with a row for each direction of the field. An element's sites are numbered in the structure's order.", "The listed frequencies are harmonic, at Γ and transverse, with each degenerate set given once. Stability away from Γ wasn't calculated.", "The remaining notes are on the crystal's structure and ground state.", "r²SCAN puts Cu's and Ag's filled d levels too high, so such a compound's gap is typically 0.6 to 1.1 eV too narrow, and can close."], "caution": "Some of these results are doubtful; see the notes after them.", "structure": {"cell": {"a": 6.283, "b": 6.287, "c": 6.332, "alpha": 60.86, "beta": 80.69, "gamma": 61.14}, "sites": [["Ba", "1a", 0, 0, 0], ["Cu", "1a", 0.3333, 0.4901, 0.6599], ["Cu", "1a", 0.6691, 0.4962, 0.3522], ["Ge", "1a", 0.5043, 0.9819, 0.513], ["Se", "1a", 0.4884, 0.3818, 0.1643], ["S", "1a", 0.1747, 0.9377, 0.5024], ["S", "1a", 0.5076, 0.0394, 0.8345], ["S", "1a", 0.8398, 0.6135, 0.5195]], "relaxed_in": "r²SCAN", "starting_structure": "a calculated one from the Open Quantum Materials Database"}, "values": {"static_permittivity": null, "electronic_permittivity": 6.17, "ionic_permittivity": null, "refractive_index": 2.48, "principal_refractive_indices": [2.396, 2.435, 2.615], "birefringence": 0.219, "reflectance_below_the_gap": 0.181, "electronic_polarisability_Å3_per_formula_unit": 28.8, "static_permittivity_tensor": null, "electronic_permittivity_tensor": [[6.04, 0.46, -0.04], [0.46, 6.57, 0.07], [-0.04, 0.07, 5.9]], "born_charges_e": [{"site": "Ba", "mean": 2.8, "tensor": [[2.9, -0.44, -0.03], [-0.43, 2.44, 0], [-0.05, 0.01, 3.08]]}, {"site": "Cu1", "mean": 0.7, "tensor": [[0.84, -0.03, 0.27], [0.02, 0.51, 0.17], [0.23, 0.09, 0.77]]}, {"site": "Cu2", "mean": 0.63, "tensor": [[0.53, -0.07, 0.02], [-0.1, 0.72, -0.15], [0.06, -0.13, 0.64]]}, {"site": "Ge", "mean": 2.71, "tensor": [[2.57, 0.29, -0.32], [0.38, 3.13, 0.13], [-0.32, 0.07, 2.42]]}, {"site": "Se", "mean": -1.56, "tensor": [[-1.14, 0.15, 0.27], [0.1, -1.8, 0.3], [0.02, 0.01, -1.75]]}, {"site": "S1", "mean": -1.77, "tensor": [[-2.22, 0.23, -0.17], [-0.22, -1.54, -0.32], [-0.16, -0.28, -1.57]]}, {"site": "S2", "mean": -1.77, "tensor": [[-1.81, -0.27, -0.19], [-0.24, -1.38, -0.49], [0.02, -0.09, -2.14]]}, {"site": "S3", "mean": -1.73, "tensor": [[-1.66, 0.14, 0.14], [0.49, -2.09, 0.35], [0.19, 0.32, -1.45]]}], "infrared_active_frequencies_cm-1": [19, 47, 48, 64, 69, 101, 104, 114, 131, 160, 168, 178, 207, 216, 256, 277, 336, 342, 350, 372, 378], "permittivity_that_each_adds": null, "other_optical_frequencies_cm-1": [], "highest_polar_longitudinal_frequency_cm-1": 393}, "ground_state": {"method": "r²SCAN", "program": "dft", "energy_above_hull_meV_per_atom": 49, "magnetic_order": "none"}, "notes_on_the_results": {"notes": ["The least direct gap is only 0.80 eV in r²SCAN, whose gaps are usually too narrow, so the electronic permittivity and the figures that grow with it may be too large. In our tests r²SCAN's ε∞ was 7% above measurement in GaAs, but 29% in Cu₂O, whose band edge has d states.", "The static permittivity is too unsure to count as a result. A polar vibration, at 19 cm⁻¹, is too near zero to tell whether the crystal would distort, since for such a vibration a real frequency under 20 cm⁻¹ can't be told from an imaginary one. As calculated, the static permittivity would be principal values of 9.85, 14.3 and 22.8, with a mean of 15.7. The polar vibrations' mean frequency, weighted by what each adds and taken over inverse squares, is only roughly 27 cm⁻¹.", "The lowest optical vibration's kinetic energy is 84% Cu, and the highest one's 70% S and 25% Ge.", "In this method a strain lowers the structure's energy, so it is mechanically unstable, and these values are for it undistorted."]}, "run_times": {"this_property": ["r²SCAN DFPT Γ-point phonons, permittivity and Born charges with their ground state (8 atoms, 6×6×6 k-mesh, further k-points of its own for the field's response): 2.3 min on 16 vCPUs (AMD EPYC).", "r²SCAN DFPT Γ-point phonons with their ground state (8 atoms, 960 k-points): 3.4 min on 16 vCPUs (AMD EPYC).", "Together these used 91 vCPU-minutes."]}}